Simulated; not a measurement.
{"formula": "Fr2MnVS4", "space_group": "C2/c", "property": "band gap", "method": {"name": "HSE06, without phonons or spin–orbit coupling, but for the values that name the coupling", "program": "dft", "known_error": "In our tests on 44 magnetic insulators of 3d metals, HSE06 missed the measured gap, mostly an edge of absorption, by 0.7 eV on average, and was usually too wide."}, "notes": ["HSE06 can open a false gap in a magnetic chalcogenide, pnictide or intermetallic compound of V, Cr, Fe, Co or Ni that is really a metal, or make a real gap far too wide: in one of our tests three times the measured one.", "That is with the moments along c, and is only an estimate, since a magnet's band edges may be other states in the two methods.", "Coordinates of k are in the reciprocal axes of the conventional cell.", "The remaining notes are on the crystal's structure and ground state.", "Nearly all the compounds of Fr from which the hull is built are copies of like elements' compounds, so a missing competing phase is likelier than usual.", "r²SCAN+rVV10 can choose the wrong magnetic order, or give one to a crystal that really has none."], "caution": "The crystal's structure or ground state is in some doubt; see the notes after the results.", "structure": {"cell": {"a": 13.777, "b": 5.591, "c": 14.335, "beta": 117.6}, "sites": [["Fr", "8f", 0.1543, 0.2338, 0.076], ["Mn", "4e", 0, 0.005, 0.25], ["V", "4e", 0, 0.5044, 0.25], ["S", "8f", 0.0883, 0.2656, 0.6885], ["S", "8f", 0.1168, 0.2802, 0.3791]], "relaxed_in": "r²SCAN+rVV10", "starting_structure": "a guess, made by putting other elements into another crystal's structure, with its cell estimated from like compounds, by learned potentials and a fit to DFT's volumes"}, "values": {"band_gap_eV": 1.95, "gap_type": "indirect", "valence_top_at": "zone-boundary point k = (0.5, 0.5, 0)", "conduction_bottom_at": "zone-boundary point k = (1, 0, 0)", "least_direct_gap_eV": 2.26, "least_direct_gap_at": "zone-boundary point k = (0.5, 0.5, 0)", "band_gap_with_spin_orbit_eV": 1.95}, "ground_state": {"method": "r²SCAN+rVV10", "program": "dft", "energy_above_hull_meV_per_atom": 14, "band_gap_eV": 0.52, "band_gap_with_spin_orbit_eV": 0.52, "magnetic_order": "antiferromagnetic", "kind_of_order_is_decided_in_this_method": false}, "notes_on_the_results": {"notes": ["Spin–orbit coupling doesn't change the gap in r²SCAN+rVV10 on this structure, and so is taken not to change HSE06's.", "The remaining notes are on the crystal's structure and ground state.", "The crystal's relaxation began in space group Fddd with 16 atoms in the primitive cell, and didn't keep that symmetry.", "The pattern of the opposed spins is in doubt, since the order that was lowest in rougher runs seems to lack a change of structure by which the ground state gained."]}, "run_times": {"this_property": ["HSE06 single point with band energies (16 atoms, 12 k-points, bands at 6 k-points, spin-polarised): 91 s on 32 vCPUs (Intel Xeon)."]}}